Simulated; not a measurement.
{"series": "Ions by the loss of Br from IrClₙBr2, in the gas", "what_changes": "the number of Cl ligands, n", "about": "These values are gathered from the members' own records, and the series may have further members that aren't given here. A pair of members is compared in the methods that have both. The methods disagree on it if two put it in opposite orders, each by more than any stated margin, and it's otherwise too close to tell if one is within that margin. Signs are counted likewise. A percentage is null where the mean size is within the margin. Agreement between methods doesn't show that they're right.", "quantities": [{"quantity": "the threshold at 0 K of dissociative attachment, with the electron on what is lost, in eV", "methods_and_checks": ["A threshold is the least energy that an electron has to bring for the parts at rest, with no barrier or resonance calculated, and a negative one means that the step gives out energy. Single points in PySCF, in a triple-zeta basis with diffuse functions (quadruple zeta for CCSD(T)), on ωB97X-D3(BJ) structures, with a shared spin–orbit shift and, unless the value is vertical, zero-point energy. A member may never have been made. Each ion has the lowest form that any start reached. Other isomers weren't searched for, and may lie lower. Thresholds of attachment aren't checked against measurements."], "members": [{"member": "e⁻ + IrBr2 → IrBr + Br⁻", "ωB97M-V": 0.04, "PBE0-D3(BJ)": 0.23, "r²SCAN-D4": 0.35, "B2GP-PLYP-D3(BJ)": 0.15, "CCSD(T)": 0.15}, {"member": "e⁻ + IrClBr2 → IrClBr + Br⁻", "ωB97M-V": -1.42, "PBE0-D3(BJ)": -1.11, "r²SCAN-D4": -1.02, "B2GP-PLYP-D3(BJ)": -1.09, "CCSD(T)": -1.27}, {"member": "e⁻ + IrCl2Br2 → IrCl2Br + Br⁻", "note": "The methods disagree on the spin of IrCl2Br2: the quartet is lower in PBE0-D3(BJ) and r²SCAN-D4, by up to 0.22 eV. The relaxed IrCl2Br2 is taken as the doublet in every method.", "ωB97M-V": -1.65, "PBE0-D3(BJ)": -1.45, "r²SCAN-D4": -1.37, "B2GP-PLYP-D3(BJ)": -1.33, "CCSD(T)": -1.58}], "agreement": {"margin": 0.05, "all methods": {"on_each_member's_sign": {"agree": 2, "disagree": 0, "too_close_to_tell": 1}, "on_each_pair's_order": {"agree": 3, "disagree": 0}}, "PBE0-D3(BJ) against ωB97M-V": {"on_each_member's_sign": {"agree": 2, "disagree": 0, "too_close_to_tell": 1}, "on_each_pair's_order": {"agree": 3, "disagree": 0}, "mean_difference": 0.233, "mean_absolute_difference_as_percent_of_the_mean_size": 22.5, "mean_absolute_difference_in_changes_between_members_as_percent_of_their_mean_size": 7.1}, "r²SCAN-D4 against ωB97M-V": {"on_each_member's_sign": {"agree": 2, "disagree": 0, "too_close_to_tell": 1}, "on_each_pair's_order": {"agree": 3, "disagree": 0}, "mean_difference": 0.33, "mean_absolute_difference_as_percent_of_the_mean_size": 31.8, "mean_absolute_difference_in_changes_between_members_as_percent_of_their_mean_size": 7.1}, "B2GP-PLYP-D3(BJ) against ωB97M-V": {"on_each_member's_sign": {"agree": 2, "disagree": 0, "too_close_to_tell": 1}, "on_each_pair's_order": {"agree": 3, "disagree": 0}, "mean_difference": 0.253, "mean_absolute_difference_as_percent_of_the_mean_size": 24.4, "mean_absolute_difference_in_changes_between_members_as_percent_of_their_mean_size": 13.0}, "CCSD(T) against ωB97M-V": {"on_each_member's_sign": {"agree": 2, "disagree": 0, "too_close_to_tell": 1}, "on_each_pair's_order": {"agree": 3, "disagree": 0}, "mean_difference": 0.11, "mean_absolute_difference_as_percent_of_the_mean_size": 10.6, "mean_absolute_difference_in_changes_between_members_as_percent_of_their_mean_size": 4.7}}}, {"quantity": "the threshold at 0 K of dissociative ionisation, in eV", "methods_and_checks": ["A threshold is the least energy that an electron has to bring for the parts at rest, with no barrier or resonance calculated, and a negative one means that the step gives out energy. Single points in PySCF, in a triple-zeta basis with diffuse functions (quadruple zeta for CCSD(T)), on ωB97X-D3(BJ) structures, with a shared spin–orbit shift and, unless the value is vertical, zero-point energy. A member may never have been made. Each ion has the lowest form that any start reached. Other isomers weren't searched for, and may lie lower. The check that follows covers only the members that are marked as within it. On 16 measured thresholds of dissociative ionisation (of halomethanes, three hydrides and three carbonyls), ωB97M-V is off by a mean of 0.25 eV (2.1%), which passes the limit of 3% that was set beforehand, as do its trends."], "members": [{"member": "e⁻ + IrBr2 → IrBr⁺ + Br + 2 e⁻", "ωB97M-V": 12.17, "PBE0-D3(BJ)": 12.29, "r²SCAN-D4": 12.46, "B2GP-PLYP-D3(BJ)": 12.23, "CCSD(T)": 12.22}, {"member": "e⁻ + IrClBr2 → IrClBr⁺ + Br + 2 e⁻", "note": "The triplet of IrClBr⁺ lies too close to its quintet to be sure of its spin.", "ωB97M-V": 11.72, "PBE0-D3(BJ)": 11.74, "r²SCAN-D4": 11.84, "B2GP-PLYP-D3(BJ)": 11.82, "CCSD(T)": 11.79}, {"member": "e⁻ + IrCl2Br2 → IrCl2Br⁺ + Br + 2 e⁻", "note": "The methods disagree on the spin of IrCl2Br2: the quartet is lower in PBE0-D3(BJ) and r²SCAN-D4, by up to 0.22 eV. The relaxed IrCl2Br2 is taken as the doublet in every method. The methods disagree on the spin of IrCl2Br⁺: the doublet is lower in B2GP-PLYP-D3(BJ), by up to 0.04 eV. The relaxed IrCl2Br⁺ is taken as the quartet in every method.", "ωB97M-V": 11.18, "PBE0-D3(BJ)": 11.15, "r²SCAN-D4": 11.09, "B2GP-PLYP-D3(BJ)": 11.18, "CCSD(T)": 11.16}], "agreement": {"margin": 0.05, "all methods": {"on_each_member's_sign": {"agree": 3, "disagree": 0}, "on_each_pair's_order": {"agree": 3, "disagree": 0}}, "PBE0-D3(BJ) against ωB97M-V": {"on_each_member's_sign": {"agree": 3, "disagree": 0}, "on_each_pair's_order": {"agree": 3, "disagree": 0}, "mean_difference": 0.0367, "mean_absolute_difference_as_percent_of_the_mean_size": 0.5, "mean_absolute_difference_in_changes_between_members_as_percent_of_their_mean_size": 15.2}, "r²SCAN-D4 against ωB97M-V": {"on_each_member's_sign": {"agree": 3, "disagree": 0}, "on_each_pair's_order": {"agree": 3, "disagree": 0}, "mean_difference": 0.107, "mean_absolute_difference_as_percent_of_the_mean_size": 1.4, "mean_absolute_difference_in_changes_between_members_as_percent_of_their_mean_size": 38.4}, "B2GP-PLYP-D3(BJ) against ωB97M-V": {"on_each_member's_sign": {"agree": 3, "disagree": 0}, "on_each_pair's_order": {"agree": 3, "disagree": 0}, "mean_difference": 0.0533, "mean_absolute_difference_as_percent_of_the_mean_size": 0.5, "mean_absolute_difference_in_changes_between_members_as_percent_of_their_mean_size": 10.1}, "CCSD(T) against ωB97M-V": {"on_each_member's_sign": {"agree": 3, "disagree": 0}, "on_each_pair's_order": {"agree": 3, "disagree": 0}, "mean_difference": 0.0333, "mean_absolute_difference_as_percent_of_the_mean_size": 0.4, "mean_absolute_difference_in_changes_between_members_as_percent_of_their_mean_size": 9.1}}}, {"quantity": "the threshold at 0 K of dissociative attachment, with the electron on what remains, in eV", "methods_and_checks": ["A threshold is the least energy that an electron has to bring for the parts at rest, with no barrier or resonance calculated, and a negative one means that the step gives out energy. Single points in PySCF, in a triple-zeta basis with diffuse functions (quadruple zeta for CCSD(T)), on ωB97X-D3(BJ) structures, with a shared spin–orbit shift and, unless the value is vertical, zero-point energy. A member may never have been made. Each ion has the lowest form that any start reached. Other isomers weren't searched for, and may lie lower. Thresholds of attachment aren't checked against measurements."], "members": [{"member": "e⁻ + IrBr2 → IrBr⁻ + Br", "note": "The doublet of IrBr⁻ lies too close to its quartet to be sure of its spin.", "ωB97M-V": 1.44, "PBE0-D3(BJ)": 1.57, "r²SCAN-D4": 1.65, "B2GP-PLYP-D3(BJ)": 1.45, "CCSD(T)": 1.36}, {"member": "e⁻ + IrClBr2 → IrClBr⁻ + Br", "ωB97M-V": -1.3, "PBE0-D3(BJ)": -0.84, "r²SCAN-D4": -0.62, "B2GP-PLYP-D3(BJ)": -0.97, "CCSD(T)": -1.13}, {"member": "e⁻ + IrCl2Br2 → IrCl2Br⁻ + Br", "note": "The methods disagree on the spin of IrCl2Br2: the quartet is lower in PBE0-D3(BJ) and r²SCAN-D4, by up to 0.22 eV. The relaxed IrCl2Br2 is taken as the doublet in every method. The quartet of IrCl2Br⁻ lies too close to its doublet to be sure of its spin.", "ωB97M-V": -1.95, "PBE0-D3(BJ)": -1.44, "r²SCAN-D4": -1.13, "B2GP-PLYP-D3(BJ)": -1.43, "CCSD(T)": -1.76}], "agreement": {"margin": 0.05, "all methods": {"on_each_member's_sign": {"agree": 3, "disagree": 0}, "on_each_pair's_order": {"agree": 3, "disagree": 0}}, "PBE0-D3(BJ) against ωB97M-V": {"on_each_member's_sign": {"agree": 3, "disagree": 0}, "on_each_pair's_order": {"agree": 3, "disagree": 0}, "mean_difference": 0.367, "mean_absolute_difference_as_percent_of_the_mean_size": 23.5, "mean_absolute_difference_in_changes_between_members_as_percent_of_their_mean_size": 11.2}, "r²SCAN-D4 against ωB97M-V": {"on_each_member's_sign": {"agree": 3, "disagree": 0}, "on_each_pair's_order": {"agree": 3, "disagree": 0}, "mean_difference": 0.57, "mean_absolute_difference_as_percent_of_the_mean_size": 36.5, "mean_absolute_difference_in_changes_between_members_as_percent_of_their_mean_size": 18.0}, "B2GP-PLYP-D3(BJ) against ωB97M-V": {"on_each_member's_sign": {"agree": 3, "disagree": 0}, "on_each_pair's_order": {"agree": 3, "disagree": 0}, "mean_difference": 0.287, "mean_absolute_difference_as_percent_of_the_mean_size": 18.3, "mean_absolute_difference_in_changes_between_members_as_percent_of_their_mean_size": 15.0}, "CCSD(T) against ωB97M-V": {"on_each_member's_sign": {"agree": 3, "disagree": 0}, "on_each_pair's_order": {"agree": 3, "disagree": 0}, "mean_difference": 0.0933, "mean_absolute_difference_as_percent_of_the_mean_size": 9.4, "mean_absolute_difference_in_changes_between_members_as_percent_of_their_mean_size": 8.0}}}]}